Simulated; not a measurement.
{"formula": "Ca3Co2Ge7", "space_group": "Cmmm", "property": "orbital make-up of the electronic states", "method": {"name": "r²SCAN, with Löwdin's projections of the states", "program": "our DFT code", "known_error": "In our tests on 61 crystals, our DFT code and VASP agreed within 0.05 eV on a centre and 1 point on a share nine times in ten, but another choice of orbitals often changes a share by 10 to 60% of itself, and typically moves a centre by 0.1 eV, or by 0.3 for an early metal's d and 0.7 for a metal's p."}, "notes": ["Our DFT code projects the states on free atoms' orbitals, made orthogonal by Löwdin's method, and our own script averages over energy, so counts and shares are approximate.", "A shell's centre is the mean energy of the middle 80% of its filled states, over all its element's atoms, and its marks are the means around their 10% and 90% points. Its count includes its share of the bonds, so a formally empty shell has one too.", "Energies are from the Fermi level, and states are counted down to −12 eV, or −17 for Ge 4s and Ge 4p. A shell may have gaps between its marks, so its centre is a mean and needn't be a level. Weight in a distant band can pull a mark far out, and the centre too.", "Densities of states are of both spins, and are converged to about 5%, except beside narrow peaks and in dips. Those at the Fermi level are averaged over about 0.1 eV, so beside a steep edge they take in its tail.", "The rest of the states lies in shells that aren't named, such as most elements' outer s, or in no orbital, as between the atoms. Most metals' empty p shells aren't projected on, so their neighbours' counts and shares take in part of that weight.", "The empty d shell of Ca is projected on for the shares, and not for the counts.", "The d shell of Ca is wide enough to take in part of the neighbours' states, so its weight at the Fermi level can be too high.", "The remaining notes are on the crystal's structure and ground state.", "r²SCAN puts the magnetic metals Cr, Fe and Co too low in energy beside many of their compounds, so one that has been made can seem unstable, most of all where that element is among its competing phases."], "structure": {"cell": {"a": 4.162, "b": 25.061, "c": 4.289}, "sites": [["Ca", "2a", 0, 0, 0], ["Ca", "4j", 0, 0.3165, 0.5], ["Co", "4i", 0, 0.1276, 0], ["Ge", "2c", 0.5, 0, 0.5], ["Ge", "4i", 0, 0.2193, 0], ["Ge", "4i", 0, 0.4118, 0], ["Ge", "4j", 0, 0.0882, 0.5]], "relaxed_in": "r²SCAN", "starting_structure": "a calculated one from the Alexandria database"}, "values": {"filled_shells": {"Co 3d": {"electrons_per_atom": 8.1, "centre_eV": -1.82, "lower_mark_eV": -3.4, "upper_mark_eV": -0.6}, "Ge 4s": {"electrons_per_atom": 1.6, "centre_eV": -8.5, "lower_mark_eV": -10.9, "upper_mark_eV": -3.9}, "Ge 4p": {"electrons_per_atom": 3.0, "centre_eV": -3.04, "lower_mark_eV": -7.4, "upper_mark_eV": -0.7}}, "states_at_the_fermi_level_per_eV_per_atom": 0.49, "mean_states_per_eV_per_atom_in_ranges_from_the_fermi_level": {"−1.5 to 0 eV": 0.7, "−0.3 to 0 eV": 0.56, "0 to 0.3 eV": 0.53, "0 to 1.5 eV": 0.37}, "shares_at_the_fermi_level_percent": {"Ge 4p": 41, "Co 3d": 34, "Ca 3d": 13, "Ge 4s": 8, "the rest": 4}, "states_at_the_fermi_level_per_eV_per_atom_of_its_element": {"Ca 3d": 0.26, "Co 3d": 1.01, "Ge 4s": 0.067, "Ge 4p": 0.34}}, "ground_state": {"method": "r²SCAN", "program": "our DFT code", "energy_above_hull_meV_per_atom": 79, "magnetic_order": "none"}, "notes_on_the_results": {"notes": ["Within 1.5 eV of the Fermi level the density of states, per eV and atom and averaged over about 0.1 eV, is highest (1.05) at −1.10 eV. Within 1.5 eV of the Fermi level it is lowest (0.20) at +1.15 eV."]}, "run_times": {"this_property": ["Our DFT code, r²SCAN single point with density of states, 2 runs (12 atoms, 648 k-points, 3,840-point k-mesh for the density of states): 70 to 75 s each on 16 vCPUs (AMD EPYC).", "Of these, the runs added for the analysis of the shells (methods run: r²SCAN) used 19 vCPU-minutes.", "Of these, the runs added for the analysis of the Fermi level (methods run: r²SCAN) used 20 vCPU-minutes.", "A calculation may also rest on runs that weren't added for it."]}}